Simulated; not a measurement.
{"formula": "AlGeS", "space_group": "R-3m", "property": "band gap", "method": {"name": "HSE06, without phonons or spin–orbit coupling, but for the values that name the coupling", "program": "dft"}, "notes": ["HSE06's band edges were sought on its k-mesh, at points where the ground state's bands lie at or near their edges, and where its own levels pointed to a narrower gap. So a place that symmetry doesn't fix is usually taken from those bands, and is only rough.", "In our tests on 16 gaps under 4 eV, HSE06 with the coupling was 0.2 eV narrower than measured on average, and it can be 1 eV narrower in an ionic crystal.", "Coordinates of k are in the reciprocal axes of the conventional cell."], "structure": {"cell": {"a": 3.754, "c": 32.632}, "sites": [["Al", "6c", 0, 0, 0.2442], ["Ge", "6c", 0, 0, 0.3188], ["S", "6c", 0, 0, 0.1177]], "relaxed_in": "r²SCAN+rVV10", "starting_structure": "a calculated one from the Alexandria database"}, "values": {"band_gap_eV": 0.89, "gap_type": "indirect", "valence_top_at": "Γ", "conduction_bottom_at": "near k = (0.47, 0, 1.48)", "least_direct_gap_eV": 1.08, "least_direct_gap_at": "zone-boundary point k = (0, 0, 1.5)", "band_gap_with_spin_orbit_eV": 0.79}, "ground_state": {"method": "r²SCAN+rVV10", "program": "dft", "energy_above_hull_meV_per_atom": 66, "band_gap_eV": 0.58, "magnetic_order": "none"}, "notes_on_the_results": {"notes": ["The gap with spin–orbit coupling is HSE06's, less the 0.10 eV that the coupling takes from the gap in r²SCAN on this structure."], "on_the_method": {"known_error": "In our tests on 27 semiconductors to which it gave under 1 eV, HSE06 missed the measured gap by 0.2 eV on average."}}, "run_times": {"this_property": ["HSE06 single point with band energies (6 atoms, 98 k-points, bands at 3 k-points): 8 s on 16 vCPUs (AMD EPYC).", "r²SCAN single point, 2 runs (6 atoms): 5 s (100 k-points) and 6 s (432 k-points) on 4 vCPUs (AMD EPYC).", "r²SCAN single point with band energies, 4 runs (6 atoms, 169 k-points): from 6 s (bands at 11 k-points) to 10 s (bands at 88 k-points) on 4 vCPUs (AMD EPYC), summing to 30 s.", "r²SCAN+SOC single point with band energies (6 atoms, 98 k-points, with a search for the band edges over many further k-points): 6 s on 16 vCPUs (AMD EPYC).", "Together these used 6.5 vCPU-minutes.", "Of these, the runs added for a study of the band edges with spin–orbit coupling (methods run: r²SCAN, r²SCAN+SOC) used 4.3 vCPU-minutes.", "A calculation may also rest on runs that weren't added for it."]}}